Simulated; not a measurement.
{"formula": "TlIn4Cl5", "space_group": "I4/m", "property": "electric field gradients and quadrupole couplings", "method": {"name": "r²SCAN+rVV10", "program": "dft", "known_error": "In our tests on 74 crystals, 83 quadrupole couplings of various elements lay typically 10% from the measured ones, and within 25% four times in five, though small ones can be far off."}, "notes": ["The gradients are for atoms at rest. Vzz is the tensor's principal value of largest size. A coupling is the size of eQVzz/h, for the isotope's tabulated quadrupole moment Q (Stone, IAEA, INDC(NDS)-0833, 2021). A site's number counts its element's sites in the structure's order.", "Spin–orbit coupling is left out, which can move the gradients at and beside Tl and In. In our tests it moved some heavy elements' by next to nothing, and Bi's in Bi₂Se₃ by over half.", "We haven't compared a gradient at Tl with measurement, so the known error doesn't cover it.", "The remaining notes are on the crystal's structure and ground state.", "Without spin–orbit coupling, the gap in r²SCAN+rVV10 of a halide of Tl or Pb is typically about 10% too narrow."], "values": {"sites": {"Tl": {"Vzz_1e21_V_per_m2": -2.1, "asymmetry": 0.0}, "In": {"Vzz_1e21_V_per_m2": -1.18, "asymmetry": 0.54, "isotope": "115In", "quadrupole_coupling_size_MHz": 22.1, "highest_NQR_line_MHz": 3.6}, "Cl1": {"Vzz_1e21_V_per_m2": 0.152, "asymmetry": 0.0, "Vzz_axis": "along c (towards a neighbouring Tl)", "isotope": "35Cl", "quadrupole_coupling_size_MHz": 0.3, "highest_NQR_line_MHz": 0.15}, "Cl2": {"Vzz_1e21_V_per_m2": 0.186, "asymmetry": 0.72, "Vzz_axis": "at right angles to c (along its bonds to In and Tl)", "isotope": "35Cl", "quadrupole_coupling_size_MHz": 0.368, "highest_NQR_line_MHz": 0.199}}}, "structure": {"cell": {"a": 10.01, "c": 6.322}, "sites": [["Tl", "2a", 0, 0, 0], ["In", "8h", 0.2012, 0.399, 0], ["Cl", "2b", 0, 0, 0.5], ["Cl", "8h", 0.0931, 0.6923, 0]], "relaxed_in": "r²SCAN+rVV10", "starting_structure": "a calculated one from the Alexandria database"}, "ground_state": {"method": "r²SCAN+rVV10", "program": "dft", "energy_above_hull_meV_per_atom": 92, "magnetic_order": "none"}, "notes_on_the_results": {"notes": ["By Löwdin's projections, Cl1's p orbital along the axis of Vzz holds 1.81 electrons, and the two across it 1.81 each on average; Cl2's p orbital along the axis of Vzz holds 1.81 electrons, and the two across it 1.81 each on average. These counts move charge from anions to cations, so they compare only between sites with like neighbours, and to about 0.03 electron. In our tests an imbalance of under 0.2 electron followed the gradient poorly."]}, "run_times": {"this_property": ["r²SCAN+rVV10 single point with electric field gradients (10 atoms, 160 k-points): 37 s on 4 vCPUs (Intel Xeon).", "r²SCAN+rVV10 single point (10 atoms, 160 k-points): 29 s on 4 vCPUs (Intel Xeon).", "Together these used 4.4 vCPU-minutes."]}}